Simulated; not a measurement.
{"film": "Mo5Si3", "face": "Mo₅Si₃(110)", "precursor": "Mo(C6H6)2", "co_reactants": ["SiH3CH3"], "abbreviations": {"C6H6": "benzene, C6H6"}, "about": "A calculated cycle of thermal atomic layer deposition (ALD), in growth on one face of the film itself, so it says nothing of nucleation on another material. Its values are calculated, and use a measurement only where they say so. The precursor and the process may never have been tried, and volatility wasn't calculated. * marks an adsorbed species, (g) a gas and (s) a solid. Formulas show which atoms are joined, and no multiple bonds.", "caveat": "In rev-vdW-DF2's tests of this slab with Cl, CO and an adatom, a finer k-mesh than the energies' moved an energy of adsorption by up to 0.01 eV (0.7%), a wider cell (where the site was the same) by 0.010 eV (0.5%), and more held layers by 0.11 eV (5.8%), where the percentages are of those energies' mean size.", "series": ["Thermal ALD on Mo₅Si₃(110) with SiH3CH3, in which the metal's precursor changes", "Thermal ALD on Mo₅Si₃(110) from Mo(C6H6)2, in which the co-reactant changes", "Thermal ALD from Mo(C6H6)2 and SiH3CH3, in which the film or its face changes"], "conditions": "Mo(C6H6)2 at 10 Pa for 2 s, then SiH3CH3 at 100 Pa for 10 s, each followed by 5 s in vacuum.", "method": {"slab": "The slab was cut from the crystal at rev-vdW-DF2's lattice (a = 9.661, c = 4.905 Å), and is 6.8 Å thick, with its lowest 39% of atoms held and Si outermost. In rev-vdW-DF2 it had the lowest surface energy of 18 endings of 3 low-index faces that aren't polar, each in its smallest cell, at chemical potentials midway between those of the film's equilibria with its two neighbouring solids.", "dft": "Plane-wave PAW DFT in our DFT code. Each adsorbed fragment and each step was calculated alone on a slab about 11 to 14 Å wide. Learned potentials proposed poses and paths, and rev-vdW-DF2 gave the structures and the adsorbates' harmonic vibrations. r²SCAN+rVV10, optB88-vdW and RPBE are single points on those. optB88-vdW is close kin to rev-vdW-DF2, so their agreement shows little. RPBE has no dispersion, and can leave a molecule unbound on those structures, which acts as a false barrier to its landing, so its kinetics means little for bulky precursors.", "network": "The steps were listed by rule: the loss of each ligand, the scissions of small fragments, chosen transfers of H and of ligands, and the ways to volatile products. A step outside that list may be faster. A metal complex or silane that any of our cycles doses is taken only in the pose in which it lands, even where a step makes it on the face. Some have a form that is lower by 0.2 to about 2 eV, so such a step can be far too slow. A larger ligand breaks down only by the one or two routes that a rough search with the learned potential PET-MAD found easiest, and takes H in one order. That choice matters: for one Ru precursor, adding other cycles' carbon fragments cut the growth 7 to 600 times, and the precursor's own deposition thousands of times.", "rates": "Harmonic transition-state theory, on the adsorbates' own modes less a saddle's lowest, with those under 50 cm⁻¹ raised to that, and ideal gases with their full entropy. There's no tunnelling, and equivalent paths count once. Diffusion and a molecule's landing in its adsorbed state are assumed to have no barrier. An atom joins or leaves a solid, with no barrier, as a bare adatom. On a flat face a lone one usually lies well above the solid, so the last ligand may leave more easily at a real step or island. A metal atom can also do so with one of the face's O, as at a kink, and in a further run with one halogen. Either can give etching, which may or may not be real. Where DFT's layers of a compound film's own elements, or of Al or Zn, gather into islands, atoms also pass straight between those and the solids, which can speed etching as well as growth, though a step's values are a lone adatom's. Other atoms first have to leave theirs.", "simulation": "Our own mean-field rate equations, with 15 sites a nm² and nothing fitted to measurements, ran from the clean face for up to 100 cycles. Residues can go on building up for thousands, so even a growth that isn't marked as still changing may later fall, or stop. By-products never return, one with a metal, Si or B but no C or H leaves no faster than its vapour pressure in that functional allows (where it isn't also a reactant, and the calculated solids and 100 Pa of O2 can make it up; RPBE's is often many powers of ten above the others', and can give false etching), and the face keeps its structure. In a cycle, residues stay on top and block the face, and a solid that their chemical potentials favour is only noted. The precursor was also run by itself, on the steps that all its cycles on this face share, and once more with its metal's carbides, nitrides, oxides and phosphides free to grow and one atomic layer of the film within reach. Any carbon of its own can also become graphite, with no barrier, in a third such run, and in no other. In those three its own O, and its N except on a nitride, are crowded as its other fragments are. No other solid has a surface of its own, so the model can miss the growth of an oxide that ends a real window. The cycles ended sooner only where they repeated exactly, or were very slow to integrate. Any others are marked as still changing if their deposit varied by over 5% plus 0.005 atoms a nm² in the last 30, unless they swing. A swing's mean can depend on the time steps. The metal and each calculated compound of the film's two elements can grow, with no barrier to nucleation or to mixing, though a bare metal atom reaches a compound only through its pure solid, and one atomic layer of the earlier film can react in each cycle, or in the whole of a reactant's run by itself. Many windows rest on that depth. Si or B that nothing takes up stays adsorbed, so its dose limits itself by assumption. Bare foreign adatoms that are under 1e-20 a site name no solid, unless the face also holds islands of them, or bare carbon chains.", "crowding": "A fragment's binding weakens as in DFT's layers of it, or of one with the same two or more atoms other than H, and steeply beyond the densest, which a small cell can make too sharp for a large ligand. Any other, and NH3, is raised by the layer's spreading pressure times its van der Waals footprint, and if it's volatile by at most its binding. Any attraction in DFT's layers is left out, unless single atoms gather into islands. A gas with a calculated vapour pressure counts as volatile above 1e-4 Pa, a sharp switch that can itself start or stop the growth. Only this cycle's own layers lend their curves, so another cycle on this face may crowd the same fragment differently. A molecule that may lie on top of the layer takes almost no room, so one that evaporates slowly can pile up past a layer. A metal complex's saddle is raised as its reactants are, and any other by the mean of its two sides. There are no hydrogen bonds between unlike species, so NH3 and H2O are hindered too much. In 5678 of our rev-vdW-DF2 calculations of a fragment or a saddle in a layer of another, made after this rule was chosen, the mean rise was 0.52 eV, and 0.80 eV by this rule, whose mean error was 0.50 eV (77% of the rises' mean size). 40% of those layers were of O, CO, Cl or F, and 75% on pure metals. A full layer can jam, since a step's products need their whole size in it, which can give a false lack of growth. Growth can be very sensitive to those sizes: making one residue 7% smaller cut one cycle's a hundredfold, and giving fragments that differ only in H their own sizes, in place of one, moved some onsets by over 200 K, in several functionals alike. The model also assumes that H crowds only H, that bare metal atoms crowd only each other, that a co-reactant's own O, N, halogen, Si, B, Al or Zn species crowd only each other (but for O beside a halide or oxide precursor), and that all the rest crowd each other. In DFT's layers those groups do crowd each other. The assumption stands in for a real layer's defects and for reactions on top of it, so the groups' amounts can add up to more than a real face holds. One further run has a single group. Where a layer was calculated in two cells, and its lone fragment binds more strongly in the wider one than in the narrower, that gain is left out, as is any smaller repulsion."}, "checks_against_measurements": ["This model missed our pass mark against published processes (70% of each outcome right, and temperatures within 50 K, better than guessing their median and 75% in order). So did an earlier version, whose cases guided its changes. It ran at its own doses, on flat faces, and is fitted to no case, but wasn't built blind to any. Growth counted, self-limited or not, at any temperature that the paper tried, unless one foreign solid stayed favoured. The figures are rev-vdW-DF2's. Its new cases are too few for a pass. Of 6 processes that grew the metal, it grew it in 3, but all of those are just old cases with one more dose. In 6 that grew an oxide or a nitride, it grew no metal, but nothing else either. For 7 precursors, its temperatures of decomposition were a mean 219 K from the published ones (42% of the absolute temperature; +162 K with its sign), or 120 K (23%; +40 K) if their carbon can become graphite, against 85 K for guessing their median. Many of the published ones are only upper bounds, and one is disputed. On the old cases, which are no test of the changes, it grew the metal in 19 of the 24 that did (RPBE in 4, and rev-vdW-DF2 in 2 if every adsorbate crowds every other), and wrongly in 3 of the 11 that didn't. It was off by 78 K (16%; +58 K) in 18 lowest reported temperatures of growth, against 47 K for guessing, and by 267 K (50%; +255 K) in 8 of decomposition, or 126 K (24%; +37 K) with graphite, against 86 K. Temperatures outside 50 to 650 °C count as those ends, and without graphite 9 of the 15 precursors didn't decompose below 650 °C. Most of the processes that grew the metal burn the ligands of Ru, Rh or Ir, and none confirms the model's growth from a chloride, or of a silicide or an aluminide.", "The model also missed our pass mark on published processes for Co, Cu, Ni, Pt, W and four nitrides, with no silicide or aluminide among them. They were listed beforehand, but the model was then changed after runs on closely related cycles, and a few weren't calculated. In rev-vdW-DF2 it grew the metal in 13 of 15 that did (7 if every adsorbate crowds every other, and 4 in RPBE), though two of those were only a Cu precursor's own decomposition. The count stayed at 13 until more of nitrogen's steps were added, which made it 14, but that came after these results had been seen, so the gain is no test. It grew the metal in just 2 of 12 more that had been set aside as poorer tests. It grew a conducting nitride in 2 of 10 that did, and only from 450 °C. Of 28 that gave an oxide, another nitride or nothing, it wrongly grew the conductor in 11 (4 with that crowding), and nothing in 14. With O₂ or O₃ as the only co-reactant, all 12 processes of Co, Cu, Ni and W really gave oxides, but it gave the metal in 7. It was off by a mean 122 K (23% of the absolute temperature; +89 K with its sign) in 11 lowest reported temperatures of growth, most of all on the nitrides, against 79 K for guessing their median. In 11 temperatures of decomposition, many only bounds and none on Cu or Ni, it was off by 264 K (51%; +264 K), or 135 K (26%; +84 K) with graphite, against 66 K. Those figures count as 650 °C the 2 that didn't grow below that, and the 7 that didn't decompose (1 with graphite).", "Against the tabulated enthalpies of 26 whole reactions of 12 precursors (halides, carbonyls and RuO₄), for each molecule of precursor, the mean absolute error was 1.57 eV (47% of the mean size) in rev-vdW-DF2, 1.59 (47%) in r²SCAN+rVV10, 1.94 (57%) in optB88-vdW and 1.76 (52%) in RPBE. Every one was too far uphill in every method, so the methods' spread doesn't show this error. VASP repeated three of them in all but RPBE, and was a further 0.05 to 0.36 eV uphill (2% to 13% of the error). In rev-vdW-DF2, 93 differences between them of over 0.3 eV (5.1 on average) were 15% off, and 95% had the right sign. So rev-vdW-DF2 missed our pass mark (0.5 eV and 15%). For 3 that burn two precursors' ligands, the mean absolute error was 5.53 eV (8.9% of the mean size) in rev-vdW-DF2, 4.46 (7.1%) in r²SCAN+rVV10, 5.67 (9.1%) in optB88-vdW and 4.88 (7.8%) in RPBE. So rev-vdW-DF2 missed our pass mark (the same).", "Against 15 barriers of small molecules on Ru, Rh, Ir and NiAl, derived from measurements (three are those of functionals that match molecular beams, one of them RPBE), the mean absolute error was 0.41 eV (46% of the mean size) in rev-vdW-DF2, 0.50 (55%) in r²SCAN+rVV10, 0.35 (39%) in optB88-vdW and 0.16 (18%) in RPBE. On average rev-vdW-DF2 put the 7 from the gas 0.56 eV (77%) too low, the 5 splittings on the surface 0.29 eV (31%) too low and the 3 recombinations 0.28 eV (22%) too high. In rev-vdW-DF2, 29 differences between them of over 0.2 eV (0.87 on average) were 58% off, and 86% had the right sign. So rev-vdW-DF2 missed our pass mark (0.2 eV and 25%, with differences under 50% off and 85% right in sign). RPBE met it. Trends between faces are barely tested. No measured case had a halogen, a precursor or a large ligand, or was on Mo or a silicide.", "Against 9 binding energies of H, O and small molecules on Ru, Rh and Ir, derived from measurements, the mean absolute error was 0.33 eV (29% of the mean size) in rev-vdW-DF2, 0.49 (43%) in r²SCAN+rVV10, 0.33 (29%) in optB88-vdW and 0.29 (25%) in RPBE. In rev-vdW-DF2, all of them were too strong. RPBE's error is mostly that of NH₃ and two alkanes, which it binds too weakly or not at all. In rev-vdW-DF2, 7 differences between them of over 0.2 eV (0.61 on average) were 25% off, and 100% had the right sign. So rev-vdW-DF2 missed our pass mark (0.2 eV and 25%, with differences under 50% off and 85% right in sign). Trends between faces are barely tested. No measured case had a halogen, a precursor or a large ligand, or was on Mo or a compound."], "this_network": {"fragments": 48, "steps": {"with a saddle": 58, "with no saddle on their lowest proposed path": 1, "with an estimated top": 3}, "layers": 11}, "how_steps_are_given": "Each functional's list is the reaction energy and the barrier (electronic, in eV), and log10 of the rate constant per second at 200, 300 and 400 °C. All are for the bare face, and count from reactants that lie apart, so crowding changes them. A rate is the constant times each reactant's coverage, and a landing's is for one site at its dose's pressure. The bonds and the prefactor are rev-vdW-DF2's, and the prefactor goes with the electronic barrier at 300 °C. The lists of fastest steps rank only scissions, chosen transfers and desorption, and not additions or most other reverse steps, which may be faster.", "cycle": {"simulation": "rev-vdW-DF2's at 400 °C", "outcome": "no growth of Mo5Si3, with solid C favoured", "route": "A closed route for one unit of film, which doesn't run at any useful rate. It's pieced together from the commonest steps in any of that simulation's cycles, with a preference for taking up a co-reactant and for ordinary by-products. It builds more of a large ligand than it takes up, by running that ligand's breakdown backwards. That is unlikely to be real, as the listed steps can make few other large molecules.", "net": {"reaction": "5 Mo(C6H6)2(g) + 3 SiH3CH3(g) → Mo5Si3(s) + 21/2 C6H6(g) + 15/2 H2(g)", "electronic energy, and free energy at 200, 300 and 400 °C with each gas at 1 bar, in eV": {"rev-vdW-DF2": [-8.57, -15.33, -16.61, -17.89], "r²SCAN+rVV10": [-8.25, -15.02, -16.29, -17.58], "optB88-vdW": [-8.46, -15.23, -16.5, -17.78], "RPBE": [-9.7, -16.47, -17.74, -19.03]}, "agreement": "The functionals agree on the sign at 300 °C, where they differ by up to 1.45 eV, or 9% of its mean size.", "by_other_methods": {"about": "Enthalpy at 298 K, partly from measurement. The gases and the solid's free atoms are in each method, in Gaussians, with rev-vdW-DF2's vibrations. The atoms condense by their elements' measured enthalpies of sublimation (CRC Handbook, 2000), and a compound forms from its elements in rev-vdW-DF2. It has no spin–orbit coupling, whose lowering of a heavy atom would put deposition further downhill. No rate or simulation uses it. Against the tabulated enthalpies of 12 reductions of gaseous halides and oxides by H₂, the mean absolute error was 0.46 eV (20% of the mean size) in ωB97M-V, 0.55 (23%) in ωB97M(2) and 0.35 (15%) in CCSD(T). So ωB97M-V missed our pass mark (0.5 eV and 15%). On the 26 reactions by which the slabs' methods were checked, the mean absolute error was 0.72 eV (21% of the mean size) in ωB97M-V, 0.85 (25%) in ωB97M(2) and 0.32 (9.4%) in CCSD(T). On the 3 that burn ligands, the mean absolute error was 1.68 eV (2.7% of the mean size) in ωB97M-V, 1.68 (2.7%) in ωB97M(2) and 0.32 (2.1%) in CCSD(T) (on the 1 that gave a value). No scored case had Rh or Ir.", "enthalpy_at_25_°C_eV": {"CCSD(T)": -9.88, "ωB97M-V": -11.97, "ωB97M(2)": -7.7}}}, "doses": [{"dose": "Mo(C6H6)2", "sum": "5 Mo(C6H6)2(g) + 3 Si* → Mo5Si3(s) + 10 C6H6(g)", "steps": [{"step": "Mo(C6H6)2(g) → Mo(C6H6)2*", "times": "5", "rev-vdW-DF2": [-1.07, 0.0, 3.7, 3.7, 3.6], "r²SCAN+rVV10": [-1.21, 0.0, 3.7, 3.7, 3.6], "optB88-vdW": [-1.2, 0.0, 3.7, 3.7, 3.6], "RPBE": [-0.16, 0.0, 1.2, 1.1, 1.2]}, {"step": "Mo(C6H6)2* → Mo(cyclo[CCHCHCHCHCH])(C6H6)* + H*", "times": "5", "rev-vdW-DF2": [-1.98, 0.72, 6.5, 7.6, 8.3], "r²SCAN+rVV10": [-2.07, 0.8, 5.7, 6.8, 7.7], "optB88-vdW": [-1.93, 0.85, 5.1, 6.4, 7.3], "RPBE": [-1.09, 1.42, -0.9, 1.4, 3.1], "bonds_at_the_saddle": "C–H 1.62 Å", "log10_prefactor": 13.9}, {"step": "Mo(cyclo[CCHCHCHCHCH])(C6H6)* → Mo(C6H6)* + cyclo[CCHCHCHCHCH]*", "times": "5", "rev-vdW-DF2": [-0.61, 0.69, 5.5, 6.7, 7.6], "r²SCAN+rVV10": [-0.64, 0.78, 4.6, 6.0, 7.0], "optB88-vdW": [-0.58, 0.74, 4.9, 6.3, 7.2], "RPBE": [-0.71, 0.98, 2.4, 4.2, 5.4], "bonds_at_the_saddle": "Mo–C 2.70 Å", "log10_prefactor": 12.8}, {"step": "Mo(C6H6)* → Mo* + C6H6*", "times": "5", "note": "Its top isn't a converged saddle, but is held where a learned potential's was.", "rev-vdW-DF2": [2.45, 2.54, -13.1, -8.5, -5.4], "r²SCAN+rVV10": [2.55, 2.65, -14.1, -9.4, -6.1], "optB88-vdW": [2.47, 2.47, -13.2, -8.7, -5.5], "RPBE": [2.66, 2.66, -15.3, -10.4, -6.9], "log10_prefactor": 13.8}, {"step": "cyclo[CCHCHCHCHCH]* + H* → C6H6*", "times": "5", "rev-vdW-DF2": [0.29, 0.98, 2.6, 4.4, 5.7], "r²SCAN+rVV10": [0.28, 1.05, 1.9, 3.8, 5.1], "optB88-vdW": [0.43, 1.05, 1.9, 3.8, 5.1], "RPBE": [0.61, 1.09, 1.5, 3.4, 4.9], "bonds_at_the_saddle": "C–H 1.64 Å", "log10_prefactor": 13.0}, {"step": "C6H6* → C6H6(g)", "times": "10", "rev-vdW-DF2": [0.53, 0.53, 11.9, 12.8, 13.1], "r²SCAN+rVV10": [0.62, 0.62, 10.9, 12.0, 12.8], "optB88-vdW": [0.42, 0.42, 13.0, 13.1, 13.1], "RPBE": [-0.87, 0.0, 13.0, 13.1, 13.1], "log10_prefactor": 17.5}, {"step": "Mo* → Mo(s)", "times": "5", "reaction_energy_eV": {"rev-vdW-DF2": -1.62, "r²SCAN+rVV10": -1.6, "optB88-vdW": -1.6, "RPBE": -1.41}}, {"step": "3 Mo(s) + Si* → Mo3Si(s)", "times": "5/3", "reaction_energy_eV": {"rev-vdW-DF2": -1.43, "r²SCAN+rVV10": -1.61, "optB88-vdW": -1.33, "RPBE": -1.43}}, {"step": "5/4 Mo3Si(s) + Si* → 3/4 Mo5Si3(s)", "times": "4/3", "reaction_energy_eV": {"rev-vdW-DF2": -0.93, "r²SCAN+rVV10": -1.01, "optB88-vdW": -0.9, "RPBE": -0.94}}]}, {"dose": "SiH3CH3", "sum": "3 SiH3CH3(g) → 1/2 C6H6(g) + 15/2 H2(g) + 3 Si*", "steps": [{"step": "SiH3CH3(g) → SiH3CH3*", "times": "3", "rev-vdW-DF2": [-1.25, 0.0, 5.1, 5.0, 5.0], "r²SCAN+rVV10": [-1.38, 0.0, 5.1, 5.0, 5.0], "optB88-vdW": [-1.15, 0.0, 5.1, 5.0, 5.0], "RPBE": [-0.49, 0.0, 5.1, 5.0, 5.0]}, {"step": "SiH3CH3* → SiH2CH3* + H*, with no saddle by assumption", "times": "3", "note": "Many starts of SiH3CH3* fell apart as they relaxed on the learned potential PET-MAD, so the simulation lets it split and rejoin with no saddle, beside any path that has one. DFT didn't test that.", "reaction_energy_eV": {"rev-vdW-DF2": -0.69, "r²SCAN+rVV10": -0.7, "optB88-vdW": -0.73, "RPBE": -0.69}}, {"step": "SiH2CH3* → SiHCH3* + H*", "times": "3", "rev-vdW-DF2": [-0.06, 0.62, 6.7, 7.8, 8.6], "r²SCAN+rVV10": [-0.13, 0.6, 6.9, 8.0, 8.7], "optB88-vdW": [0.02, 0.66, 6.3, 7.4, 8.3], "RPBE": [-0.03, 0.53, 7.6, 8.6, 9.2], "bonds_at_the_saddle": "Si–H 1.83 Å", "log10_prefactor": 13.2}, {"step": "SiHCH3* → SiCH3* + H*", "times": "3", "rev-vdW-DF2": [-0.3, 0.33, 9.7, 10.2, 10.6], "r²SCAN+rVV10": [-0.32, 0.26, 10.5, 10.9, 11.2], "optB88-vdW": [-0.31, 0.33, 9.7, 10.2, 10.6], "RPBE": [-0.31, 0.16, 11.5, 11.7, 11.9], "bonds_at_the_saddle": "Si–H 1.89 Å", "log10_prefactor": 13.1}, {"step": "SiCH3* → CH3* + Si*", "times": "3", "rev-vdW-DF2": [0.54, 1.45, -2.9, -0.2, 1.6], "r²SCAN+rVV10": [0.59, 1.62, -4.6, -1.7, 0.4], "optB88-vdW": [0.63, 1.51, -3.5, -0.8, 1.2], "RPBE": [0.7, 1.6, -4.5, -1.6, 0.5], "bonds_at_the_saddle": "C–Si 2.22 Å", "log10_prefactor": 12.5}, {"step": "CH3* → CH2* + H*", "times": "3", "rev-vdW-DF2": [-0.02, 0.89, 4.6, 6.1, 7.1], "r²SCAN+rVV10": [-0.08, 0.97, 3.8, 5.4, 6.5], "optB88-vdW": [-0.02, 0.92, 4.4, 5.9, 7.0], "RPBE": [-0.09, 0.92, 4.4, 5.9, 6.9], "bonds_at_the_saddle": "C–H 1.88 Å", "log10_prefactor": 14.0}, {"step": "CH2* → CH* + H*", "times": "3", "rev-vdW-DF2": [-0.2, 0.59, 7.9, 8.8, 9.4], "r²SCAN+rVV10": [-0.19, 0.61, 7.6, 8.6, 9.2], "optB88-vdW": [-0.17, 0.64, 7.3, 8.3, 9.0], "RPBE": [-0.02, 0.67, 7.0, 8.0, 8.8], "bonds_at_the_saddle": "C–H 1.60 Å", "log10_prefactor": 13.9}, {"step": "CH* → C* + H*", "rev-vdW-DF2": [0.64, 1.54, -2.2, 0.5, 2.3], "r²SCAN+rVV10": [0.65, 1.59, -2.8, 0.0, 1.9], "optB88-vdW": [0.63, 1.58, -2.7, 0.1, 2.0], "RPBE": [0.69, 1.59, -2.8, 0.0, 1.9], "bonds_at_the_saddle": "C–H 1.70 Å", "log10_prefactor": 14.0}, {"step": "CH* + C* → CHC*", "rev-vdW-DF2": [-0.31, 1.4, -1.8, 0.8, 2.7], "r²SCAN+rVV10": [-0.24, 1.55, -3.4, -0.5, 1.5], "optB88-vdW": [-0.29, 1.43, -2.2, 0.5, 2.4], "RPBE": [-0.32, 1.32, -0.9, 1.5, 3.2], "bonds_at_the_saddle": "C–C 2.00 Å", "log10_prefactor": 13.1}, {"step": "CHC* + CH* → CHCHC*", "rev-vdW-DF2": [-0.1, 0.74, 4.1, 5.5, 6.5], "r²SCAN+rVV10": [-0.1, 0.75, 4.0, 5.4, 6.4], "optB88-vdW": [-0.08, 0.78, 3.7, 5.2, 6.2], "RPBE": [-0.13, 0.7, 4.5, 5.9, 6.8], "bonds_at_the_saddle": "C–C 1.91 Å", "log10_prefactor": 12.0}, {"step": "2 CHCHC* → CCHCHCHCHC*", "times": "1/2", "rev-vdW-DF2": [-0.54, 1.0, 3.0, 4.8, 6.1], "r²SCAN+rVV10": [-0.56, 1.18, 1.1, 3.2, 4.7], "optB88-vdW": [-0.66, 0.95, 3.5, 5.3, 6.5], "RPBE": [-0.68, 0.99, 3.1, 4.9, 6.1], "bonds_at_the_saddle": "C–C 2.24 Å", "log10_prefactor": 13.6}, {"step": "CCHCHCHCHC* → cyclo[CCCHCHCHCH]*", "times": "1/2", "rev-vdW-DF2": [-0.61, 0.91, 4.9, 6.6, 7.7], "r²SCAN+rVV10": [-0.55, 1.15, 2.3, 4.4, 5.9], "optB88-vdW": [-0.67, 0.94, 4.6, 6.3, 7.5], "RPBE": [-0.95, 0.82, 5.9, 7.4, 8.4], "bonds_at_the_saddle": "C–C 2.14 Å", "log10_prefactor": 14.6}, {"step": "cyclo[CCCHCHCHCH]* + H* → cyclo[CCHCHCHCHCH]*", "times": "1/2", "rev-vdW-DF2": [0.53, 1.3, -0.6, 1.8, 3.5], "r²SCAN+rVV10": [0.67, 1.48, -2.4, 0.3, 2.2], "optB88-vdW": [0.5, 1.38, -1.3, 1.2, 3.0], "RPBE": [0.46, 1.52, -2.9, -0.1, 1.9], "bonds_at_the_saddle": "C–H 1.56 Å", "log10_prefactor": 13.3}, {"step": "cyclo[CCHCHCHCHCH]* + H* → C6H6*", "times": "1/2", "values": "as above"}, {"step": "C6H6* → C6H6(g)", "times": "1/2", "values": "as above"}, {"step": "2 H* → H2*", "times": "15/2", "note": "Its top is the highest of several saddles.", "rev-vdW-DF2": [1.01, 1.18, 2.1, 4.3, 6.0], "r²SCAN+rVV10": [1.17, 1.29, 0.9, 3.4, 5.2], "optB88-vdW": [0.96, 1.14, 2.5, 4.7, 6.3], "RPBE": [0.86, 1.11, 2.8, 5.0, 6.5], "bonds_at_the_saddle": "H–H 0.76 Å", "log10_prefactor": 14.8}, {"step": "H2* → H2(g)", "times": "15/2", "rev-vdW-DF2": [0.06, 0.06, 11.4, 11.4, 11.3], "r²SCAN+rVV10": [0.05, 0.05, 11.5, 11.4, 11.4], "optB88-vdW": [0.07, 0.07, 11.3, 11.2, 11.2], "RPBE": [-0.01, 0.0, 12.2, 12.0, 11.8], "log10_prefactor": 11.9}]}]}, "competing_reactions": {"fastest_steps_of_each_reactant_and_ligand": {"Mo(C6H6)2*": [{"step": "Mo(C6H6)2* → Mo(C6H6)2(g)", "rev-vdW-DF2": [1.07, 1.07, 5.8, 7.6, 8.8], "r²SCAN+rVV10": [1.21, 1.21, 4.3, 6.3, 7.7], "optB88-vdW": [1.2, 1.2, 4.4, 6.4, 7.8], "RPBE": [0.16, 0.16, 13.0, 13.1, 13.1], "log10_prefactor": 17.0}, {"step": "Mo(C6H6)2* → Mo(cyclo[CCHCHCHCHCH])(C6H6)* + H*", "values": "as above"}, {"step": "Mo(C6H6)2* → Mo(C6H6)* + C6H6*", "note": "Its top isn't a converged saddle, but is held where a learned potential's was.", "rev-vdW-DF2": [-2.3, -9.4, -5.4, -2.6], "r²SCAN+rVV10": [-2.44, 2.39, -10.9, -6.6, -3.6], "optB88-vdW": [-2.07, 2.28, -9.7, -5.6, -2.8], "RPBE": [-1.19, 2.82, -15.5, -10.4, -6.9], "log10_prefactor": 14.4}], "SiH3CH3*": [{"step": "SiH3CH3* → SiH2CH3* + H*", "rev-vdW-DF2": [-0.69, 0.02, 12.7, 12.7, 12.7], "r²SCAN+rVV10": [-0.7, 0.03, 12.6, 12.7, 12.7], "optB88-vdW": [-0.73, 0.02, 12.7, 12.7, 12.7], "RPBE": [-0.69, 0.02, 12.8, 12.8, 12.8], "bonds_at_the_saddle": "Si–H 1.95 Å", "log10_prefactor": 12.9}, {"step": "SiH3CH3* → SiH3CH3(g)", "rev-vdW-DF2": [1.25, 1.25, 3.6, 5.8, 7.3], "r²SCAN+rVV10": [1.38, 1.38, 2.2, 4.7, 6.4], "optB88-vdW": [1.15, 1.15, 4.7, 6.8, 8.2], "RPBE": [0.49, 0.49, 11.7, 12.5, 13.0], "log10_prefactor": 16.8}, {"step": "SiH3CH3* → SiH3* + CH3*", "rev-vdW-DF2": [-0.2, 1.77, -5.9, -2.7, -0.4], "r²SCAN+rVV10": [-0.17, 1.87, -7.0, -3.6, -1.2], "optB88-vdW": [-0.23, 1.85, -6.7, -3.4, -1.0], "RPBE": [-0.05, 1.95, -7.8, -4.3, -1.8], "bonds_at_the_saddle": "C–Si 2.32 Å", "log10_prefactor": 12.9}], "C6H6*": [{"step": "C6H6* → C6H6(g)", "values": "as above"}, {"step": "C6H6* → cyclo[CCHCHCHCHCH]* + H*", "rev-vdW-DF2": [-0.29, 0.69, 7.8, 9.0, 9.8], "r²SCAN+rVV10": [-0.28, 0.77, 6.9, 8.2, 9.2], "optB88-vdW": [-0.43, 0.61, 8.6, 9.6, 10.4], "RPBE": [-0.61, 0.48, 10.0, 10.8, 11.4], "bonds_at_the_saddle": "C–H 1.64 Å", "log10_prefactor": 15.0}]}, "the_precursor_alone": {"about": "One dose and purge of the precursor on the clean face at 400 °C, in rev-vdW-DF2's simulation.", "gases_given_off_less_taken_up_per_nm2": {"H2(g)": 2.1, "Mo(C6H6)2(g)": -1.7}, "left_on_each_nm2": {"cyclo[CCCHCHCHCH]*": 1.7, "Mo(C6H6)*": 0.89, "Mo(cyclo[CCHCHCHCHCH])*": 0.82}, "one_of_its_routes": "Mo(C6H6)2(g) → Mo(C6H6)* + cyclo[CCCHCHCHCH]* + H2(g)", "steps": [{"step": "Mo(C6H6)2(g) → Mo(C6H6)2*", "values": "as above"}, {"step": "Mo(C6H6)2* → Mo(cyclo[CCHCHCHCHCH])(C6H6)* + H*", "values": "as above"}, {"step": "Mo(cyclo[CCHCHCHCHCH])(C6H6)* → Mo(C6H6)* + cyclo[CCHCHCHCHCH]*", "values": "as above"}, {"step": "cyclo[CCHCHCHCHCH]* → cyclo[CCCHCHCHCH]* + H*", "rev-vdW-DF2": [-0.53, 0.77, 5.6, 6.8, 7.7], "r²SCAN+rVV10": [-0.67, 0.8, 5.3, 6.6, 7.5], "optB88-vdW": [-0.5, 0.88, 4.5, 5.9, 6.9], "RPBE": [-0.46, 1.06, 2.6, 4.3, 5.5], "bonds_at_the_saddle": "C–H 1.56 Å", "log10_prefactor": 13.6}, {"step": "2 H* → H2*", "values": "as above"}, {"step": "H2* → H2(g)", "values": "as above"}]}, "by_thermodynamics": {"about": "Each reactant's most favourable overall reaction by itself or with the film, whatever its rate, among the calculated solids and this network's gases, by rev-vdW-DF2's free energy at 300 °C.", "Mo(C6H6)2": {"reaction": "22/7 Mo5Si3(s) + Mo(C6H6)2(g) → 33/7 MoSi2(s) + 12 MoC(s) + 6 H2(g)", "electronic energy, and free energy at 200, 300 and 400 °C with each gas at 1 bar, in eV": {"rev-vdW-DF2": [-4.18, -7.85, -8.28, -8.75], "r²SCAN+rVV10": [-3.21, -6.88, -7.31, -7.78], "optB88-vdW": [-3.65, -7.32, -7.76, -8.23], "RPBE": [0.17, -3.5, -3.94, -4.4]}, "agreement": "The functionals agree on the sign at 300 °C, where they differ by up to 4.34 eV, or 64% of its mean size."}, "SiH3CH3": {"reaction": "3/7 Mo5Si3(s) + SiH3CH3(g) → 8/7 MoSi2(s) + MoC(s) + 3 H2(g)", "electronic energy, and free energy at 200, 300 and 400 °C with each gas at 1 bar, in eV": {"rev-vdW-DF2": [-0.16, -1.35, -1.52, -1.71], "r²SCAN+rVV10": [0.06, -1.12, -1.3, -1.48], "optB88-vdW": [0.1, -1.09, -1.27, -1.45], "RPBE": [0.47, -0.71, -0.89, -1.07]}, "agreement": "The functionals agree on the sign at 300 °C, where they differ by up to 0.63 eV, or 51% of its mean size."}}, "decomposition_in_the_gas": {"method": "Single points in Gaussian bases in our DFT code, on PBE0-D3(BJ) structures, for the single steps that a search with the learned potential OrbMol-v2 found likeliest. Saddles have transition-state theory's rates, and bonds that break without one a ceiling, from rejoining at every collision. The rates are for 10 Pa of the vapour in 100 Pa of N2, and are forward ones alone, so less is lost where the products rejoin. Surfaces, chains and routes of several steps aren't counted, and can be far faster. Against 5 measured rates of silanes' and aluminium alkyls' eliminations at high pressure, the rates were off by a mean factor of 18.1 in ωB97M-V, 19.8 in PBE0-D3(BJ) and 86.0 in r²SCAN-D4. As free-energy barriers, in ωB97M-V, 8 differences between them of over 0.2 eV (0.68 on average) were 29% off, and 100% had the right sign. So ωB97M-V missed our pass mark (tenfold, with differences under 50% off and 85% right in sign). No transition metal's rate was checked, nor the slowing at low pressure. These rates aren't in the simulation.", "Mo(C6H6)2": {"fastest_at_400_°C": "Mo(C6H6)2 → Mo(C6H6) + C6H6", "doubts": ["Some of these results are doubtful; see the notes after them."], "log10 of a ceiling on the calculated channels' forward rate per second at 200, 300 and 400 °C": {"ωB97M-V": [-17.1, -10.8, -6.5], "PBE0-D3(BJ)": [-18.5, -12.0, -7.5], "r²SCAN-D4": [-19.0, -12.4, -7.8], "ωB97M(2)": [-22.4, -15.2, -10.2], "CCSD(T)": [-21.3, -14.3, -9.4]}, "notes_on_the_results": {"doubts": ["ωB97M-V's energy of Mo(C6H6)2 → Mo(C6H6) + C6H6 is 38 kJ/mol below CCSD(T)'s 370 (both electronic), so the main value is unsure."]}}, "SiH3CH3": {"fastest_at_400_°C": "SiH3CH3 → SiHCH3 + H2", "doubts": ["This molecule is one of the check's. At 915 °C and high pressure, ωB97M-V's rate for single molecules is 1.8 times too slow."], "log10 of the calculated channels' forward rate per second at 200, 300 and 400 °C": {"ωB97M-V": [-14.1, -9.2, -5.7], "PBE0-D3(BJ)": [-12.9, -8.2, -4.9], "r²SCAN-D4": [-12.6, -7.9, -4.7], "ωB97M(2)": [-15.1, -10.0, -6.4], "CCSD(T)": [-14.6, -9.5, -6.0]}}}}, "simulated_growth": {"about": "Simulated every 25 °C. Growth is the metal's atoms a nm² in the last cycle, and counts from 0.15. It's unlimited, as in chemical vapour deposition, if it's over 30 or if a dose of the precursor by itself still deposits over a quarter as much after 200 to 1,900 s of it, on the shared steps, which lack any traps or routes that this cycle's add. That deposit may then still be changing, by tenfold or more. What one reactant deposits otherwise is named at about that share, and etching is a net loss of the metal. Such rates assume an endless supply of gas. Self-limited growth needn't be saturated, since the cycle may clear the residues that stop a reactant by itself. A window is where growth is self-limited, the metal's share of the deposit is within 9 at.% of the film's, the precursor doesn't go on depositing with its residues, and no foreign solid is named. One is named only if it's favoured at the end of every dose (in unlimited growth, of the precursor's), among the elements and the incomplete set of compounds, nearly all binary, that were calculated. The face also has to hold over one atom a nm² of each of its foreign elements, even if only in whole ligands, so a solid may be favoured within a window too. Of several, the one that gains most for each of its atoms is named, though another may be more stable. All four functionals put every checked deposition from a halide, a carbonyl or RuO4 too far uphill, by about half of its enthalpy's mean size, so a lack of growth, or etching, may be false even where they agree.", "doubt": "The precursor's carbon has no sink in the model's main runs, so any that stays shuts the face, and limits the growth by assumption. A lack of deposition by the precursor alone, or a window's upper end, is therefore no sign that it's stable. In the other limit, if its carbon can also become graphite with no barrier, which may be too easy, the precursor alone first goes on depositing at 500 °C in rev-vdW-DF2. Only bare C atoms and chains become graphite, so any other fragments can jam the face, and delay that by over 100 K. ", "rev-vdW-DF2": {"outcomes": {"50 to 425 °C": "no growth of Mo5Si3, with solid C favoured", "450 to 525 °C": "no growth of Mo5Si3, with solid SiC favoured", "550 to 650 °C": "no growth of Mo5Si3, with solid C favoured"}, "°C": [100, 150, 200, 250, 300, 350, 400], "Mo in a cycle": [0, 0, 0, 0, 0, 0, 0.0064], "Si in a cycle": [0, 0, 0.0056, 0.065, 0, 0, 0.013], "Mo from the precursor alone, with no sink for its carbon": [0, 0, 0, 0, 0, 0, 0], "Mo from the precursor alone, if its residues can form solids, and its carbon graphite, with no barrier": [0, 0, 0, 0, 0, 0, 0], "still_changing_in_the_last_cycle": "425 °C", "C left in broken ligands by its first dose": [10, 10, 10, 10, 11, 12, 15], "at_400_°C_where_the_cycles_give_no_growth": {"left_on_each_nm2": {"Si*": 18, "cyclo[CCCHCHCHCH]*": 3.0, "Mo(cyclo[CCHCHCHCHCH])*": 0.8, "Mo(C6H6)*": 0.093}, "most_limiting_step": "The face is still slowly filling with C, of which the doses remove less than they bring."}}, "r²SCAN+rVV10": {"outcomes": {"50 to 300 °C": "no growth of Mo5Si3, with solid C favoured", "325 to 650 °C": "no growth of Mo5Si3, with solid SiC favoured"}, "°C": [100, 150, 200, 250, 300, 350, 400], "Mo in a cycle": [0, 0, 0, 0, 0, 0, 0], "Si in a cycle": [0, 0, 0, 0.03, 0, 0, 0], "Mo from the precursor alone, with no sink for its carbon": [0, 0, 0, 0, 0, 0, 0], "Mo from the precursor alone, if its residues can form solids, and its carbon graphite, with no barrier": [0, 0, 0, 0, 0, 0, 0], "still_changing_in_the_last_cycle": "275 and 475 to 500 °C", "C left in broken ligands by its first dose": [10, 10, 10, 10, 10, 11, 13], "at_400_°C_where_the_cycles_give_no_growth": {"left_on_each_nm2": {"Si*": 18, "cyclo[CCCHCHCHCH]*": 1.8, "Mo(cyclo[CCHCHCHCHCH])*": 1.5, "Mo(C6H6)*": 0.2}, "most_limiting_step": "Mo(C6H6)* → Mo* + C6H6*, in the dose and purge of SiH3CH3. Its barrier on the bare face is 2.65 eV. Made ten times faster both ways, it raises the growth a few cycles later from 0.00026 to 0.00051, the most of 1 tried that pile up no residue. Over the last 20 of 200 more cycles the mean growth is 0.00063 with that haste, and 0.00025 without. It makes a bare adatom, which real growth may not need."}}, "optB88-vdW": {"outcomes": {"50 to 325 °C": "no growth of Mo5Si3, with solid C favoured", "350 to 475 °C": "no growth of Mo5Si3, with solid SiC favoured", "500 to 650 °C": "no growth of Mo5Si3, with solid C favoured"}, "°C": [100, 150, 200, 250, 300, 350, 400], "Mo in a cycle": [0, 0, 0, 0, 0, 0.0058, 0], "Si in a cycle": [0, 0, 0, 0.028, 0, 0.012, 0], "Mo from the precursor alone, with no sink for its carbon": [0, 0, 0, 0, 0, 0, 0.027], "Mo from the precursor alone, if its residues can form solids, and its carbon graphite, with no barrier": [0, 0, 0, 0, 0, 0, 0.027], "still_changing_in_the_last_cycle": "275 and 375 °C", "C left in broken ligands by its first dose": [10, 10, 10, 10, 11, 12, 13], "at_400_°C_where_the_cycles_give_no_growth": {"left_on_each_nm2": {"Si*": 18, "cyclo[CCCHCHCHCH]*": 4.2}, "most_limiting_step": "The face is still slowly filling with C, of which the doses remove less than they bring."}}, "RPBE": {"outcomes": {"50 to 200 °C": "no growth of Mo5Si3, with solid C favoured", "225 to 625 °C": "no growth of Mo5Si3, with solid SiC favoured", "650 °C": "no growth of Mo5Si3"}, "°C": [100, 150, 200, 250, 300, 350, 400], "Mo in a cycle": [0, 0, 0, 0, 0, 0, 0], "Si in a cycle": [0, 0.029, 0, 0, 0, 0, 0], "Mo from the precursor alone, with no sink for its carbon": [0, 0, 0, 0, 0, 0, 0], "Mo from the precursor alone, if its residues can form solids, and its carbon graphite, with no barrier": [0, 0, 0, 0, 0, 0, 0], "C left in broken ligands by its first dose": [0, 0, 0, 0, 0, 0, 0], "at_400_°C_where_the_cycles_give_no_growth": {"left_on_each_nm2": {"Si*": 18, "cyclo[CCCHCHCHCH]*": 0.97, "C*": 0.055}, "most_limiting_step": "Mo(C6H6)2* → Mo(cyclo[CCHCHCHCHCH])(C6H6)* + H*, in the dose and purge of Mo(C6H6)2. Its barrier on the bare face is 1.42 eV. Made ten times faster both ways, it raises the growth a few cycles later from 1.7e-08 to 4.8e-08, the most of 21 tried that pile up no residue. Over the last 20 of 200 more cycles the mean growth is 1.7e-07 with that haste, and 1.7e-08 without."}}, "rev-vdW-DF2, if every adsorbate crowds every other": {"50 °C": "no growth of Mo5Si3", "75 to 275 °C": "no growth of Mo5Si3, with solid C favoured", "300 to 375 °C": "no growth of Mo5Si3, with solid SiC favoured", "400 °C": "no growth of Mo5Si3, with solid C favoured", "425 to 450 °C": "no growth of Mo5Si3, with solid SiC favoured", "475 to 650 °C": "no growth of Mo5Si3, with solid C favoured"}}, "one_simulated_cycle": {"about": "Cycle 100 of rev-vdW-DF2's simulation at 400 °C, on each nm². Only the largest amounts are given.", "doses": [{"dose": "Mo(C6H6)2", "gases_given_off_less_taken_up": {"H2(g)": 0.0084}, "left_after_its_purge": {"Si*": 18, "cyclo[CCCHCHCHCH]*": 3.0, "Mo(cyclo[CCHCHCHCHCH])*": 0.82, "Mo(C6H6)*": 0.08}, "change_in_solids": {}}, {"dose": "SiH3CH3", "gases_given_off_less_taken_up": {"H2(g)": 0.03, "SiH3CH3(g)": -0.013}, "left_after_its_purge": {"Si*": 18, "cyclo[CCCHCHCHCH]*": 3.0, "Mo(cyclo[CCHCHCHCHCH])*": 0.8, "Mo(C6H6)*": 0.093}, "change_in_solids": {}}], "atoms_still_piling_up_in_each_cycle": {"C": 0.017}}, "simulated_window_up_to_400_°C": {"rev-vdW-DF2": "none", "r²SCAN+rVV10": "none", "optB88-vdW": "none", "RPBE": "none", "agreement": "No functional has one.", "rev-vdW-DF2, if every adsorbate crowds every other": "none"}}